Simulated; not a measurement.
{"formula": "NaNbSeS", "space_group": "P6_3mc", "property": "electric field gradients and quadrupole couplings", "method": {"name": "r²SCAN", "program": "dft", "known_error": "In our tests on 74 crystals, 83 quadrupole couplings of various elements lay typically 10% from the measured ones, and within 25% four times in five, though small ones can be far off."}, "notes": ["The gradients are for atoms at rest. Vzz is the tensor's principal value of largest size. A coupling is the size of eQVzz/h, for the isotope's tabulated quadrupole moment Q (Stone, IAEA, INDC(NDS)-0833, 2021)."], "values": {"sites": {"Na": {"Vzz_1e21_V_per_m2": -0.84, "asymmetry": 0.0, "Vzz_axis": "along c", "isotope": "23Na", "quadrupole_coupling_size_MHz": 2.12, "highest_NQR_line_MHz": 1.06}, "Nb": {"Vzz_1e21_V_per_m2": -3.71, "asymmetry": 0.0, "isotope": "93Nb", "quadrupole_coupling_size_MHz": 28.7, "highest_NQR_line_MHz": 4.78}, "Se": {"Vzz_1e21_V_per_m2": -2.47, "asymmetry": 0.0}, "S": {"Vzz_1e21_V_per_m2": -1.81, "asymmetry": 0.0, "isotope": "33S", "quadrupole_coupling_size_MHz": 3.04, "highest_NQR_line_MHz": 1.52}}}, "structure": {"cell": {"a": 3.488, "c": 14.518}, "sites": [["Na", "2a", 0, 0, 0], ["Nb", "2a", 0, 0, 0.2387], ["Se", "2b", "1/3", "2/3", 0.3537], ["S", "2b", "1/3", "2/3", 0.1336]], "relaxed_in": "r²SCAN", "starting_structure": "a calculated one from the Open Quantum Materials Database"}, "ground_state": {"method": "r²SCAN", "program": "dft", "energy_above_hull_meV_per_atom": 7, "magnetic_order": "none"}, "notes_on_the_results": {"notes": ["The remaining notes are on the crystal's structure and ground state.", "At its size, the gap in r²SCAN is typically 20 to 40% too narrow, by our tests, and can be under half the real one."]}, "run_times": {"this_property": ["r²SCAN single point with electric field gradients (8 atoms, 363 k-points): 7 s on 4 vCPUs (AMD EPYC)."]}}